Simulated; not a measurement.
{"material": "Two layers of WSi₂N₄, parallel, under a vertical pressure of 1 GPa", "series": ["Two layers of WSi₂N₄, parallel: the vertical pressure changes"], "method": "Plane-wave PAW DFT in VASP, with static nuclei and a dipole correction, for a free-standing stack. It's relaxed in r²SCAN+rVV10 at 550 eV and 15×15 k-points, and again in each of rev-vdW-DF2, optB86b-vdW and LDA, on that method's own lattice. The lattice is the lone layer's. HSE06-D3(BJ) gives single points on the r²SCAN+rVV10 structures, at 450 eV and 6×6 k-points. Levels are generalised Kohn–Sham ones, on the mesh and the lines of symmetry, or for HSE06 on its mesh and at the main method's edges and valleys. Spin–orbit coupling is left out unless it's named, and starts with spin were tried in r²SCAN+rVV10. Each layer's type of structure is assumed, and it may never have been made in that form. The whole upper layer is shifted along the cell's long diagonal, and at each shift only its mean place in the plane is held. Each stacking keeps its symmetry, which in the hollows is threefold. Barriers and stresses are read from a Fourier series through those energies and slopes. The pressure is a constant force on the outermost atoms, whose work the energies include. Real bilayers switch by moving their walls, so the barrier gives no coercive field. The FFT grids are set by hand, so that compared runs share them, and VASP warns wherever one is under its accurate size.", "definitions": "In the eclipsed stacking the facing anions lie over each other, and the hollow ones are a third and two thirds of the cell's long diagonal from it. A stacking's letters are its planes' sites from the bottom, with capitals for the anions and a space between layers. Two layers are parallel if the sites run the same way from the first plane of each to its second. The binding energy is against the layers alone on the same lattice, per area of one interface, and a spacing is between the facing planes of atoms. The potential's step is the electrostatic potential in the vacuum above less that below, and so is positive where the dipole points up. An electron's vacuum level is that much higher below than above. The polarisation is the dipole per area, which is ε₀ times the step. The moved electrons are those that cross the middle of a gap as the layers are put together.", "known_errors": ["Against measurements, r²SCAN+rVV10's mean absolute error, as a share of their mean, is 16% for the steps of BN's and four dichalcogenides' parallel stacks of 2 to 6 layers (chiefly Wang et al., arXiv:2108.07659, and Cao et al., arXiv:2407.20303; 14 values, mostly too low; 18% in changes between like cases, with 13 of 16 the right way; mark met); 2.8% for a BN bilayer's steps up to 1.7 GPa (arXiv:2609.30491; 5 values, mostly too high; 13% in changes between like cases, with 10 of 10 the right way; mark met); 6% for the splittings at K between the layers of WSe₂ (2 values; 36% in changes between like cases, with 1 of 1 the right way; mark met); 7% for bilayers' shear modes (10 values, mostly too low; 29% in changes between like cases, with 4 of 4 the right way; mark met); 6% for their breathing modes (7 values, mostly too low; 48% in changes between like cases, with 5 of 5 the right way; mark met); 51% for a shear wall's width in WS₂ (Weston et al., arXiv:1911.12664, who don't define it; 1 value, too high; mark missed); 0.3% for hexagonal layers' lattice constants, against their bulk crystals' (11 values, mostly too high; 2.2% in changes between like cases, with 53 of 53 the right way; mark met); 1.6% for the distances between layers' middles, against their bulk crystals' (13 values, mostly too high; 3.4% in changes between like cases, with 67 of 67 the right way; mark met). The marks are our own, and were set beforehand.", "Barriers and binding energies weren't checked against measurements. In an early sample of these bilayers, the bridge's energy differs from the RPA's by 6% (40 cases, and 30% at worst) in r²SCAN+rVV10, and by 77% (40 cases, mostly above, and 124% at worst) in HSE06-D3(BJ). Neither the RPA nor HSE06-D3(BJ) has its own spacings, on which that energy depends steeply.", "The LDA has no long-range dispersion. Its binding energies in an early sample of bilayers differ from r²SCAN+rVV10's by 34% (144 cases, mostly below, and 50% at worst).", "In an early sample, Quantum ESPRESSO differs from VASP by 7% (47 cases, mostly below, and at worst −9.9 against +1.9 mV) in the step, and 11% (56 cases, mostly below, and 18% at worst) in the bridge's energy. Each such percentage is the sum of the differences' sizes over the sum of the values'. A later case can differ by more than the sample's worst.", "A Janus layer's own step differs between the codes through Quantum ESPRESSO's potentials, which were made for PBE. In one MoSSe layer its step is 11% under VASP's with PseudoDojo's and 5% over with SG15's, while harder potentials move VASP's by under 2%.", "Band edges and gaps weren't checked against measurements. These methods' gaps, HSE06's included, are usually under a free layer's quasiparticle gap."], "layers_from_the_bottom": [{"layer": "WSi₂N₄", "structure": "of MoSi₂N₄'s type", "r²SCAN+rVV10": {"own_lattice_constant_A": 2.895, "strain_percent": 0.0, "size_of_its_own_step_V": 0.0}}], "symmetry": "The two hollow stackings are each other's mirror images, with the same energy and opposite dipoles. So only the first is listed, and the bridge and the eclipsed stacking have no vertical dipole.", "lattice_constant_A": {"r²SCAN+rVV10": 2.895, "rev-vdW-DF2": 2.909, "optB86b-vdW": 2.908, "LDA": 2.885}, "stackings": {"first hollow": {"sites": "AbBcBbA BcCaCcB", "spacing_A": {"r²SCAN+rVV10": 2.909, "rev-vdW-DF2": 2.905, "optB86b-vdW": 2.898, "LDA": 2.881}, "potential's_step_mV": {"r²SCAN+rVV10": 163.4, "rev-vdW-DF2": 172.9, "optB86b-vdW": 174.8, "LDA": 184.5, "HSE06-D3(BJ)": 159.3}, "upward_force_left_on_the_upper_layer_eV_per_A_per_cell": {"HSE06-D3(BJ)": -0.088}, "electrons_moved_up_1e12_per_cm2": {"r²SCAN+rVV10": [-3.43]}, "rise_of_the_mean_potential_at_the_atoms_between_the_layers_mV": {"r²SCAN+rVV10": 159.5, "rev-vdW-DF2": 168.9, "rev-vdW-DF2 with spin–orbit coupling": 168.9, "optB86b-vdW": 170.7, "LDA": 179.7, "HSE06": 155.3}, "shear_mode_of_rigid_layers_per_cm": {"r²SCAN+rVV10": 17.5, "rev-vdW-DF2": 16.9, "optB86b-vdW": 17.1, "LDA": 16.8}, "breathing_mode_of_rigid_layers_per_cm": {"r²SCAN+rVV10": 33.0, "rev-vdW-DF2": 31.9, "optB86b-vdW": 32.1, "LDA": 29.6}, "gap_eV": {"r²SCAN+rVV10": 2.069, "rev-vdW-DF2": 1.88, "rev-vdW-DF2 with spin–orbit coupling": 1.852, "optB86b-vdW": 1.882, "LDA": 1.853, "HSE06": 2.55}, "valence_and_conduction_edges_against_the_vacuum_above_eV": {"r²SCAN+rVV10": [-5.02, -2.951], "rev-vdW-DF2": [-5.147, -3.267], "rev-vdW-DF2 with spin–orbit coupling": [-5.163, -3.311], "optB86b-vdW": [-5.106, -3.224], "LDA": [-5.124, -3.271], "HSE06": [-5.365, -2.816]}, "their_places": {"r²SCAN+rVV10": ["Γ, with 93% and 7% on the layers from the bottom", "K, with 0% and 100% on the layers from the bottom"], "rev-vdW-DF2 with spin–orbit coupling": ["Γ, with 93% and 7% on the layers from the bottom", "K, with 0% and 100% on the layers from the bottom"], "HSE06": ["Γ, with 94% and 6% on the layers from the bottom", "K, with 0% and 100% on the layers from the bottom"]}}, "bridge": {"sites": "midway between the hollows", "energy_over_the_first_hollow_meV_per_cell": {"r²SCAN+rVV10": 16.28, "LDA": 14.39, "HSE06-D3(BJ)": 21.98}, "spacing_A": {"r²SCAN+rVV10": 2.986, "LDA": 2.972}, "upward_force_left_on_the_upper_layer_eV_per_A_per_cell": {"HSE06-D3(BJ)": -0.079}}, "eclipsed": {"sites": "AbBcBbA AbBcBbA", "energy_over_the_first_hollow_meV_per_cell": {"r²SCAN+rVV10": 85.95, "rev-vdW-DF2": 78.81, "optB86b-vdW": 80.1, "LDA": 67.34, "HSE06-D3(BJ)": 112.06}, "spacing_A": {"r²SCAN+rVV10": 3.362, "rev-vdW-DF2": 3.355, "optB86b-vdW": 3.345, "LDA": 3.401}, "upward_force_left_on_the_upper_layer_eV_per_A_per_cell": {"HSE06-D3(BJ)": -0.073}}}, "sliding_between_the_hollows": {"change_in_the_step_from_the_first_to_the_second_mV": {"r²SCAN+rVV10": -326.8, "rev-vdW-DF2": -345.8, "optB86b-vdW": -349.5, "LDA": -369.1, "HSE06-D3(BJ)": -318.6}, "half_the_change_in_polarisation_pC_per_m": {"r²SCAN+rVV10": 1.447, "rev-vdW-DF2": 1.531, "optB86b-vdW": 1.547, "LDA": 1.634, "HSE06-D3(BJ)": 1.41}, "methods_agree_on_that_change's_sign": "yes", "barrier_from_the_lower_hollow_meV_per_cell": {"r²SCAN+rVV10": 16.28, "LDA": 14.39}, "barrier_from_the_lower_hollow_meV_per_A2": {"r²SCAN+rVV10": 2.243, "LDA": 1.996}, "largest_shear_stress_out_of_the_lower_hollow_MPa": {"r²SCAN+rVV10": 672.0, "rev-vdW-DF2": 622.0, "optB86b-vdW": 630.0, "LDA": 601.0}}, "lone_wall_between_opposite_domains": {"model": "These are worked out from each method's sliding curve and the layer's stiffness, by the continuum Frenkel–Kontorova model of two flat sheets that share the strain, and not from a cell with a wall in it. A shear wall runs along the slip, and a tensile one across it. The width is the slip over its steepest gradient.", "layer's_C11_and_C12_N_per_m": {"r²SCAN+rVV10": [601.3, 168.4], "rev-vdW-DF2": [558.6, 156.1], "optB86b-vdW": [559.0, 156.9], "LDA": [579.2, 169.4]}, "shear_wall's_energy_eV_per_nm": {"r²SCAN+rVV10": 1.923, "rev-vdW-DF2": 1.792, "optB86b-vdW": 1.803, "LDA": 1.763}, "shear_wall's_width_nm": {"r²SCAN+rVV10": 6.49, "rev-vdW-DF2": 6.52, "optB86b-vdW": 6.47, "LDA": 6.67}, "tensile_wall's_energy_eV_per_nm": {"r²SCAN+rVV10": 3.205, "rev-vdW-DF2": 2.986, "optB86b-vdW": 3.007, "LDA": 2.964}, "tensile_wall's_width_nm": {"r²SCAN+rVV10": 10.81, "rev-vdW-DF2": 10.86, "optB86b-vdW": 10.78, "LDA": 11.21}}, "r²SCAN+rVV10_along_the_long_diagonal": {"shift_from_the_eclipsed_stacking_A": [0.0, 0.836, 1.672, 2.089, 2.507], "energy_meV_per_cell": [85.95, 49.58, 0.0, 9.0, 16.28], "spacing_A": [3.362, 3.149, 2.909, 2.95, 2.986], "potential's_step_mV": [0.0, 35.0, 163.4, 110.2, 0.0]}, "r²SCAN+rVV10_structure_in_the_first_hollow": {"cell_A": [[2.5073, -1.4476, 0.0], [2.5073, 1.4476, 0.0], [0.0, 0.0, 32.0]], "fractional_positions": {"N": "0.0000 0.0000 0.2374; 0.3333 0.3333 0.3068; 0.3333 0.3333 0.3852; 0.0000 0.0000 0.4545; 0.3333 0.3333 0.5454; 0.6667 0.6667 0.6148; 0.6667 0.6667 0.6932; 0.3333 0.3333 0.7626", "Si": "0.3333 0.3333 0.2527; 0.3333 0.3333 0.4393; 0.6667 0.6667 0.5607; 0.6667 0.6667 0.7473", "W": "0.6667 0.6667 0.3460; 0.0000 0.0000 0.6540"}}, "run_times": ["r²SCAN+rVV10 relaxation in VASP, 7 runs (7 to 14 atoms): 114 to 949 s each on 16 vCPUs (AMD EPYC).", "r²SCAN+rVV10 relaxation in VASP, 4 runs (14 atoms): 596 to 1,107 s each on 32 vCPUs (AMD EPYC, Intel Xeon).", "r²SCAN+rVV10 single point and bands in VASP (14 atoms): 292 s on 32 vCPUs (AMD EPYC).", "r²SCAN+rVV10 single points in VASP (14 atoms): 1,119 s on 16 vCPUs (AMD EPYC).", "rev-vdW-DF2 relaxation in VASP, 2 runs (7 atoms): 73 to 322 s each on 8 vCPUs (AMD EPYC).", "rev-vdW-DF2 relaxation in VASP, 7 runs (7 to 14 atoms): 170 to 1,276 s each on 16 vCPUs (AMD EPYC, Intel Xeon).", "rev-vdW-DF2 single point and bands in VASP (14 atoms): 142 s on 32 vCPUs (AMD EPYC).", "rev-vdW-DF2 single point and bands with spin–orbit coupling in VASP (14 atoms): 1,225 s on 32 vCPUs (AMD EPYC).", "rev-vdW-DF2 single points in VASP (14 atoms): 403 s on 16 vCPUs (AMD EPYC).", "optB86b-vdW relaxation in VASP, 2 runs (7 atoms): 78 to 283 s each on 8 vCPUs (AMD EPYC).", "optB86b-vdW relaxation in VASP, 7 runs (7 to 14 atoms): 262 to 1,291 s each on 16 vCPUs (AMD EPYC, Intel Xeon).", "optB86b-vdW single point and bands in VASP (14 atoms): 135 s on 32 vCPUs (AMD EPYC).", "optB86b-vdW single points in VASP (14 atoms): 1,002 s on 16 vCPUs (AMD EPYC).", "LDA relaxation in VASP, 2 runs (7 atoms): 40 to 152 s each on 8 vCPUs (AMD EPYC, Intel Xeon).", "LDA relaxation in VASP, 7 runs (7 to 14 atoms): 121 to 1,884 s each on 16 vCPUs (AMD EPYC, Intel Xeon).", "LDA single point and bands in VASP (14 atoms): 121 s on 32 vCPUs (Intel Xeon).", "LDA single points in VASP (14 atoms): 516 s on 16 vCPUs (AMD EPYC).", "HSE06-D3(BJ) single point in VASP, 3 runs (14 atoms): 552 to 1,157 s each on 32 vCPUs (AMD EPYC, Intel Xeon).", "r²SCAN+rVV10 single points with spin in VASP (14 atoms): 1,007 s on 16 vCPUs (Intel Xeon).", "r²SCAN+rVV10 single points of the layers, together and alone, in VASP (14 atoms): 573 s on 16 vCPUs (AMD EPYC)."]}